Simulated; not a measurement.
{"property": "capture of carriers at a defect's level", "host": "β-Si₃N₄", "formula": "Si3N4", "space_group": "P6_3/m", "defect": "a vacancy of Si next to an interstitial O", "symbol": "v_Si–O_i", "level": "(+3/+2)", "series": ["Capture at the levels of v_Si–O_i in β-Si₃N₄", "Capture at the (+3/+2) level of v_Si in β-Si₃N₄, alone and with a neighbouring defect", "Capture at the (+3/+2) level of O_i in β-Si₃N₄, alone and with a neighbouring defect"], "method": "Every value is calculated by DFT, and not measured, in our plane-wave PAW DFT code. Each is under its method's name: the screened hybrid HSE06; DD-r²SCAN, which is r²SCAN with a share of 1/ε∞ = 0.248 of unscreened exact exchange; the middle-range hybrid HISS; or plain r²SCAN, whose gap is too narrow. The cell has 168 sites, on r²SCAN's lattice, with one mean-value k-point and smooth cutoffs centred on 510 eV (HSE06 and HISS) and 540 eV (DD-r²SCAN and r²SCAN). Each charge's start came from a search of many sites, shapes and spins in r²SCAN and HSE06, on an earlier build. HSE06 relaxed those starts. To find two states that a downhill path joins, one charge's structure is then given the other charge and relaxed. Each method relaxed both states at those spins, and followed each along the line through the minima, with closed shells kept unpolarised. Lower electronic states were searched for at both minima's structures, and not at the other points. The points take a looser SCF tolerance than the default, which moved a test's energy by under 0.2 meV. Where the carrier leaves its orbital on the defect, the difference of the two curves is extended as a straight line. Levels have Kumagai and Oba's correction (Phys. Rev. B 89, 195205), and count from that method's own band edges. The ions beyond the cell are added, as a second vibration that a point charge displaces, to the relaxation energies, Huang–Rhys factors, light, barriers and cross-sections. Cross-sections follow Alkauskas, Yan and Van de Walle (Phys. Rev. B 90, 075202), on each method's anharmonic curves. All take HSE06's electron–phonon coupling with the bands within 26 meV of the edge, uncorrected for the cell's charge, and a point charge's Sommerfeld factor at HSE06's harmonic mean mass. That analysis is by our own code. There is no spin–orbit coupling, dispersion term, vibrational entropy or narrowing of the gap by vibrations.", "lab_check": {"result": "This kind missed most of the marks that were set before it was compared with measurements. Only its levels passed. The figures are HSE06's, mostly for Si, Ge and GaN, and no gate oxide or silicon nitride was checked.", "levels": "Passed in HSE06 and DD-r²SCAN, and missed in the other two. 55 of 57 were found, and missed by 0.13 eV on average (10% of the gap), and by up to 0.67. DD-r²SCAN's missed by 0.13, HISS's by 0.18 and r²SCAN's by 0.28. Differences within a host missed by 0.14 eV, which is 90% of their mean size, though those over 0.2 eV had the right sign in 93% of pairs. The only three in oxides (Ga₂O₃ and ZnO) were all about 0.4 eV too shallow (34 to 71% of their depth). HSE06's gaps of GaN and AlN are 8% too narrow, and the other hybrids' 5 to 16% too wide. Oxides' gaps may be further off.", "relaxation_energies": "Missed. 20 were too large by 0.17 eV on average (53% of the measured mean), as an offset and not a factor, and the other hybrids' were larger still. In GaN about 0.07 eV of that comes from how the measured ones are defined. Changes within a host were good to 28%, and those over 0.1 eV had the right sign in 96% of pairs. Ten phonon energies were 37% too low, largely as they leave out the ions beyond the cell.", "light": "Missed. All 16 energies were too low, by 0.45 eV on average (17%; DD-r²SCAN's missed by 12% and HISS's by 11%) and by up to 1.3 in ZnO, though changes over 0.2 eV within a host all had the right sign. Ten widths in GaN were within 11% on average, but their order was unreliable.", "cross_sections": "Missed badly. 30 of 44 got a value. The 16 that release under three times their relaxation energy were off by a median factor of 10, and by up to 10⁵. The other 14 were off by a median factor of about 6,000, and by up to 10¹⁰ or more, nearly all too low, as were all 7 at attractive centres.", "barriers": "Missed. The cross-sections' own had a value for only 11, which missed by 0.02 eV on average, or as much as their size. Of the 16 classical barriers on the curves, 8 were under 0.1 eV, and the rest were 0.12 to 2.3 eV. So a high barrier or a small cross-section here doesn't show that the real capture is slow."}, "known_error": "A random sample, of 69 levels of 25 defects, was repeated in HSE06 in a cell about twice as large, at one k-point. In gaps over 2 eV the levels moved by 0.3% of the gap on average, the relaxation energies by 1.5% of their mean and the barriers by 5% of theirs. In narrower gaps those were 1.3%, 7% and 27%, the last mostly in a few cases. Cross-sections typically moved under twofold, but at worst by over 10⁵ (in Ge). By the later, fuller set of those repeats, about one in nine distances between the minima, and one in seven Huang–Rhys factors, moved by 10% or more. Searching 26 crossings in all coordinates changed their barriers by about 20% of their mean, and lowered 5 by over 0.1 eV. In a small cell, VASP's HSE06 repeated 172 sums of the two relaxation energies to 0.3% of their mean in the wider gaps, and to 0.5% in the narrower. In one more it ended in another electronic state, and was 55% higher. A barrier that rests on an extended curve is rough. Searching 61 defects again, with three times the random moves, found a lower state at 7 of their 183 stable charges (4%).", "definitions": "Q is the mass-weighted distance along the straight line from the higher charge's minimum (x = 0) to the lower's (x = 1). A charge's relaxation energy is its energy at the other's structure above its own minimum. Its phonon energy is from the cell's curvature along Q about that minimum, and its Huang–Rhys factor counts the phonons in its relaxation. A barrier on the curves is the least classical energy at which the two states meet, with the carrier at its band's edge. Tunnelling or a crossing off the line can make a real activation energy far lower, and a repulsive centre's field adds to it. Marcus's is (released − λ)²/4λ, for the mean relaxation energy λ, where the two are within twofold. A capture is inverted if it releases more than the final charge's relaxation energy. Light's energies are vertical ones, between the level and that band's edge. They're given where they lie in the gap and both charges keep the carrier on the defect, and don't show that it glows. A width is at half height, for a Gaussian. It takes one vibration along the line for all those in the cell, and so is narrower than they would give wherever soft and stiff ones both take part. A cross-section is for direct capture by many phonons alone, into one final structure, and is the coefficient over √(3kT/m), with the density-of-states mass. It leaves out capture through excited or hydrogen-like states, other vibrations, Auger capture and light, so a real one can be far larger. The carrier is taken to be in its band, though many oxides trap holes by themselves. A host's atom between the sites, with an empty site beside it, has sometimes just swung aside by about 1 Å, with its bonds whole. A small v is a vacancy.", "notes_with_values_in_HSE06_unless_they_name_another_method": ["Some of these results are doubtful; see the notes after them."], "band_gap_eV": {"HSE06": 5.77, "DD-r²SCAN": 6.95, "HISS": 6.62, "r²SCAN": 4.99}, "level_above_valence_band_eV": {"HSE06": 0.2, "DD-r²SCAN": 0.72, "HISS": 0.63, "r²SCAN": -0.41}, "distance_between_the_minima_u½Å": {"HSE06": 1.69, "DD-r²SCAN": 1.66, "HISS": 1.64, "r²SCAN": 1.68}, "longest_move_of_an_atom_Å": {"HSE06": 0.31, "DD-r²SCAN": 0.31, "HISS": 0.31, "r²SCAN": 0.31}, "part_of_each_relaxation_energy_from_ions_beyond_the_cell_eV": 0.21, "states": [{"charge": 3, "net_spin_μB": 1, "structure_in_HSE06": "One N lies 0.75 Å from a 4-fold site of Si, with 2 N at 1.35 Å and 1 O at 1.37 Å. One O lies 0.77 Å from a 4-fold site of Si, with 2 N at 1.37 to 1.41 Å. A 3-fold site of N is empty, 2.39 Å from the N and 1.80 Å from the O. Those two atoms are 1.37 Å apart.", "relaxation_is_a_rough_one_from_an_extended_curve_in": "HSE06 and r²SCAN", "relaxation_energy_eV": {"HSE06": 1.26, "DD-r²SCAN": 1.33, "HISS": 1.36, "r²SCAN": 1.13}, "phonon_energy_meV": {"HSE06": 49, "DD-r²SCAN": 51, "HISS": 51, "r²SCAN": 48}, "Huang_Rhys_factor": {"HSE06": 23.0, "DD-r²SCAN": 24.0, "HISS": 24.0, "r²SCAN": 21.0}}, {"charge": 2, "net_spin_μB": 0, "structure_in_HSE06": "One N lies 0.96 Å from a 4-fold site of Si, with 1 O at 1.42 Å and 2 N at 1.43 to 1.46 Å. One O lies 0.72 Å from a 4-fold site of Si, with 2 N at 1.40 to 1.42 Å. A 3-fold site of N is empty, 2.65 Å from the N and 1.79 Å from the O. Those two atoms are 1.42 Å apart.", "relaxation_energy_eV": {"HSE06": 1.32, "DD-r²SCAN": 1.39, "HISS": 1.36, "r²SCAN": 1.32}, "phonon_energy_meV": {"HSE06": 67, "DD-r²SCAN": 69, "HISS": 70, "r²SCAN": 65}, "Huang_Rhys_factor": {"HSE06": 18.0, "DD-r²SCAN": 19.0, "HISS": 18.0, "r²SCAN": 19.0}}], "electron_capture": {"reaction": "v_Si–O_i(+3) + e⁻ → v_Si–O_i(+2)", "centre": "attractive", "energy_released_eV": {"HSE06": 5.57, "DD-r²SCAN": 6.23, "HISS": 6.0, "r²SCAN": 5.4}, "barrier_on_the_curves_eV": {"HSE06": "not found, as the level stops moving", "DD-r²SCAN": "not found, as the level stops moving", "HISS": "not found, as the level stops moving", "r²SCAN": "not found, as the level stops moving"}, "Marcus's_barrier_eV": {"HSE06": "over 2.5", "DD-r²SCAN": "over 2.5", "HISS": "over 2.5", "r²SCAN": "over 2.5"}, "emitted_light_eV": {"HSE06": 4.25, "DD-r²SCAN": 4.85, "HISS": 4.64, "r²SCAN": 4.08}, "its_width_at_0_K_eV": {"HSE06": 0.63, "DD-r²SCAN": 0.64, "HISS": 0.63, "r²SCAN": 0.64}, "no_cross_section": "The curves give none."}, "hole_capture": {"reaction": "v_Si–O_i(+2) + h⁺ → v_Si–O_i(+3)", "centre": "repulsive", "energy_released_eV": {"HSE06": 0.2, "DD-r²SCAN": 0.72, "HISS": 0.63, "r²SCAN": -0.41}, "barrier_on_the_curves_eV": {"DD-r²SCAN": 0.08}, "Marcus's_barrier_eV": {"HSE06": 0.23, "DD-r²SCAN": 0.08, "HISS": 0.1, "r²SCAN": 0.55}, "absorbed_light_that_frees_the_carrier_eV": {"HSE06": 1.52, "DD-r²SCAN": 2.1, "HISS": 1.98, "r²SCAN": 0.91}, "doubts_on_the_cross_section": "A point charge overstates the repulsion of so heavy or weakly screened a carrier.", "direct_multiphonon_cross_section_at_300_K_cm²": {"HSE06": "under 1e-24", "DD-r²SCAN": 2.9e-23, "HISS": 1.2e-23, "r²SCAN": "under 1e-24"}, "in_HSE06": {"coupling_eV_per_u½Å": 0.018, "coupling_taken_at": "v_Si–O_i(+3)", "Sommerfeld_factor_at_300_K": 2.1e-07}}, "agreement_between_methods": {"the_level_lies": {"in the gap's lower half": "HSE06, DD-r²SCAN and HISS", "outside the gap": "r²SCAN"}, "the_electron's_capture_is": {"inverted": "HSE06, DD-r²SCAN, HISS and r²SCAN"}, "the_hole's_capture_is": {"not inverted": "HSE06, DD-r²SCAN, HISS and r²SCAN"}, "range_of_λ_among_the_hybrids_as_percent_of_its_mean": 5}, "atoms_in_HSE06": {"orbital_that_takes_the_carrier": "By Löwdin's projections at x = 0.5 and one k-point, which can make like atoms differ, it has 43% on N1 (mostly p), 22% on N2 (mostly p), 11% on N3 (mostly p) and 6% on O1 (mostly p), and 1% on the half of the atoms that is furthest from the defect.", "bonds_and_near_distances_that_change_most_Å_from_+3_to_+2": ["N2–N1 1.351 → 1.455", "Si3–N2 1.893 → 1.808", "N1–N3 1.355 → 1.427", "N2–Si1 1.795 → 1.735", "N1–O1 1.366 → 1.423", "Si2–N3 1.827 → 1.771"], "columns": "atom | place at x = 0, in Å from the defect's middle | move to x = 1, in Å | moments at x = 0 and 1, in μB | Bader charges likewise", "nearest_atoms": ["O1 | -0.47 -0.25 0.47 | 0.06 -0.02 -0.01 | 0.07 0.00 | -0.41 -0.46", "N1 | 0.20 -1.06 -0.41 | -0.03 -0.28 0.12 | 0.41 0.00 | 0.24 0.13", "N2 | 1.53 -1.15 -0.21 | 0.07 0.06 0.00 | 0.22 0.00 | -1.26 -1.55", "N3 | -0.50 -1.18 -1.56 | 0.01 -0.07 0.01 | 0.11 0.00 | -1.33 -1.54", "N4 | -0.82 -1.01 1.61 | -0.10 0.14 0.01 | 0.02 0.00 | -1.34 -1.39", "Si1 | 2.54 -1.61 -1.63 | -0.01 0.03 0.04 | 0.02 0.00 | 3.19 3.19", "Si2 | -2.14 -1.99 -1.50 | 0.04 0.00 -0.01 | 0.02 0.00 | 3.18 3.18", "Si3 | 2.42 -1.57 1.40 | -0.01 0.01 -0.07 | 0.02 0.00 | 3.17 3.17"]}, "curves_in_HSE06": {"columns": "x | Q in u½Å | the cell's energy in eV above its own minimum, of v_Si–O_i(+3) | of v_Si–O_i(+2). Brackets mark a point that the curve leaves out, as one charge's electrons are changing their state there or before it, and a dash one that wasn't obtained.", "points": ["-2.02 | -3.40 | 2.635 | (4.021)", "-1.62 | -2.73 | 1.556 | 3.228", "-0.98 | -1.66 | 0.539 | 2.473", "-0.39 | -0.65 | 0.100 | 1.747", "0.00 | 0.00 | 0.000 | 1.117", "0.25 | 0.42 | 0.056 | 0.700", "0.50 | 0.84 | 0.242 | 0.339", "0.75 | 1.26 | 0.572 | 0.090", "1.00 | 1.69 | (1.022) | 0.000", "1.32 | 2.22 | (1.337) | 0.156", "1.62 | 2.72 | – | 0.602", "1.94 | 3.27 | – | 1.390", "2.29 | 3.86 | – | 2.576"]}, "host_crystal": {"primitive_cell_Å": ["0.0000 0.0000 -2.9061", "3.8027 -6.5865 0.0000", "-7.6055 0.0000 0.0000"], "supercell_matrix": [[0, 2, 1], [0, 1, -1], [-4, -1, 0]], "nearest_image_Å": 13.2, "means_over_directions_in_r²SCAN": {"optical_permittivity": 4.02, "static_permittivity": 7.75, "mean_longitudinal_optical_phonon_meV": 130}, "masses_of_one_band_and_valley_in_HSE06": {"electron": {"density_of_states": 0.71, "harmonic_mean": 0.47}, "hole": {"density_of_states": 1.0, "harmonic_mean": 0.96}}}, "notes_on_the_results": {"notes_with_values_in_HSE06_unless_they_name_another_method": ["The search for starts, in HSE06 or r²SCAN, met a state well under its own lowest v_Si–O_i(+2), at this charge or another, in which the host had rearranged further or another defect had formed. That state wasn't taken as a start.", "In HSE06, DD-r²SCAN, HISS and r²SCAN the level stops moving along the line before it reaches the conduction band. An excited state, which an extended curve may follow, or other motions could still take it there, so this doesn't show that electrons are captured slowly.", "In r²SCAN the level lies outside the gap, so one of the two charges would give up its carrier to a band."]}, "run_times": ["HSE06 relaxation and search for lower electronic states in our DFT code, 3 runs (168 atoms): 18 to 33 s each on one H100.", "HSE06 in our DFT code: both charges' relaxations, the points of both curves, and the searches for lower electronic states (168 atoms): 120 s on one H100.", "HSE06 relaxation of the perfect supercell, and band edges in the primitive cell, in our DFT code (168 atoms): 12 s on one H200.", "HSE06 electron–phonon couplings with the band edges in our DFT code (168 atoms): 125 s on one H100.", "DD-r²SCAN in our DFT code: both charges' relaxations, the points of both curves, and the searches for lower electronic states (168 atoms): 161 s on one H100.", "DD-r²SCAN relaxation of the perfect supercell, and band edges in the primitive cell, in our DFT code (168 atoms): 16 s on one H200.", "HISS in our DFT code: both charges' relaxations, the points of both curves, and the searches for lower electronic states (168 atoms): 175 s on one H100.", "HISS relaxation of the perfect supercell, and band edges in the primitive cell, in our DFT code (168 atoms): 27 s on one H200.", "r²SCAN in our DFT code: both charges' relaxations, the points of both curves, and the searches for lower electronic states (168 atoms): 592 s on 32 vCPUs (AMD EPYC 9755).", "r²SCAN relaxation of the perfect supercell, and band edges in the primitive cell, in our DFT code (168 atoms): 9 s on 32 vCPUs (AMD EPYC)."]}